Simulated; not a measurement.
{"material": "Ni(001) on PdCoO₂(01−12) (delafossite structure)", "family": "metal films on metallic oxides", "design": {"metal": "Ni(001)", "substrate": "PdCoO2(01-12)"}, "interface": "Ni(001) on PdCoO₂(01−12) (delafossite structure)", "metal_structure": "fcc", "model": "A clean film on a clean face, at 0 K. It is strained to a common cell with at least six of its atoms to a layer, and never to a smaller one or a multiple of that, even where the two lattices match, so it usually meets the face at many different sites. The work of adhesion is the work to part them, or twice the metal's surface energy if that is less. The contact angle follows from it by the Young–Dupré equation.", "method": "r²SCAN+rVV10 with PAW at 450 eV, in the DFT code. The learned potential PET-MAD searched for the face's reconstruction and the film's placing, and DFT relaxed the lowest that it found, with the ceramic's lower half held and the film's outer layers rigid. There is no dipole correction. Each material's crystal and surface energy, and an insulator's band edges, were calculated once beforehand, and aren't among this design's timed runs.", "check_against_measurements": {"summary": "No measurement of wetting was found for these crystals, so the values are unchecked. On insulating oxides and halides, the same method's changes were 0.73 J/m² off, against 0.84 for predicting none.", "properties": {}}, "warnings": ["The pair was screened for reactions by a potential with no spin, which can miss this metal's."], "caution": "Some of these results are doubtful; see the notes after them.", "work_of_adhesion_J_per_m2": 2.96, "work_to_part_J_per_m2": 2.96, "work_to_part_before_sides_relax_J_per_m2": 3.2, "work_to_part_by_PET_MAD_J_per_m2": 2.49, "contact_angle_degrees": 89, "metal_surface_energy_J_per_m2": 2.91, "ceramic_surface_energy_mean_of_both_faces_J_per_m2": 1.72, "first_layer_above_highest_ceramic_atom_angstrom": 1.57, "first_layer_to_nearest_ceramic_atom": {"Ni–O": {"least_angstrom": 1.83, "mean_angstrom": 2.43}, "Ni–Co": {"least_angstrom": 2.47, "mean_angstrom": 2.91}, "Ni–Pd": {"least_angstrom": 2.53, "mean_angstrom": 2.94}}, "in_the_top_angstrom_of_a_cell_of_the_bare_face": "2 O, 1 Co and 1 Pd", "area_angstrom2": 69.0, "film_principal_strains": [0.0456, -0.0022], "angle_as_laid_between_film_shortest_in_plane_bond_and_face_shortest_repeat_degrees": 25.8, "k_mesh": [5, 2, 1], "crystals": ["PdCoO₂ is indexed in R-3m, with a = 2.814 Å, c = 17.721 Å, as DFT relaxed it. It started from the Materials Project's entry mp-18919, which PET-MAD relaxed first."], "structure_relaxed_by_PET_MAD": {"cell_angstrom": [[-5.627, 0.0, 0.0], [-2.814, -12.253, 0.0], [0.0, 0.0, 25.866]], "elements": ["O", "O", "O", "O", "Co", "Co", "Co", "Co", "Pd", "Pd", "Pd", "Pd", "O", "O", "O", "O", "O", "O", "O", "O", "Co", "Co", "Co", "Co", "Pd", "Pd", "Pd", "Pd", "O", "O", "O", "O", "O", "O", "O", "O", "Co", "Co", "Co", "Co", "Pd", "Pd", "Pd", "Pd", "O", "O", "O", "O", "O", "O", "O", "O", "Co", "Co", "Co", "Co", "Pd", "Pd", "Pd", "Pd", "O", "O", "O", "O", "Ni", "Ni", "Ni", "Ni", "Ni", "Ni", "Ni", "Ni", "Ni", "Ni", "Ni", "Ni", "Ni", "Ni", "Ni", "Ni", "Ni", "Ni", "Ni", "Ni", "Ni", "Ni", "Ni", "Ni", "Ni", "Ni", "Ni", "Ni", "Ni", "Ni", "Ni", "Ni", "Ni", "Ni", "Ni", "Ni", "Ni", "Ni", "Ni", "Ni", "Ni", "Ni", "Ni", "Ni"], "positions_angstrom": [[-5.628, -2.94, 5.5], [-2.814, -2.94, 5.5], [-5.628, -9.066, 5.5], [-2.814, -9.066, 5.5], [-4.221, -1.887, 6.032], [-1.407, -1.887, 6.032], [-4.221, -8.013, 6.032], [-7.035, -8.013, 6.032], [-5.628, -4.822, 6.061], [-2.814, -4.822, 6.061], [-5.628, -10.948, 6.061], [-2.814, -10.948, 6.061], [-5.628, -0.668, 6.496], [-2.814, -0.668, 6.496], [-5.628, -6.794, 6.496], [-2.814, -6.794, 6.496], [-4.221, -2.269, 7.834], [-1.407, -2.269, 7.834], [-4.221, -8.395, 7.834], [-7.034, -8.395, 7.834], [-5.628, -1.124, 8.335], [-2.814, -1.124, 8.335], [-5.628, -7.251, 8.335], [-2.814, -7.251, 8.335], [-4.221, -4.19, 8.358], [-1.407, -4.19, 8.358], [-4.221, -10.317, 8.358], [-7.035, -10.317, 8.358], [-4.221, -6.11, 8.875], [-1.407, -6.11, 8.875], [-4.221, -12.236, 8.875], [-7.034, -12.236, 8.875], [-5.627, -1.604, 10.174], [-2.816, -1.6, 10.176], [-5.626, -7.731, 10.174], [-2.812, -7.73, 10.172], [-4.222, -0.464, 10.71], [-1.411, -0.466, 10.713], [-4.22, -6.594, 10.708], [-7.035, -6.594, 10.708], [-5.619, -3.531, 10.712], [-2.815, -3.527, 10.709], [-5.62, -9.657, 10.71], [-2.815, -9.656, 10.71], [-5.625, -5.46, 11.254], [-2.815, -5.454, 11.237], [-5.624, -11.578, 11.257], [-2.821, -11.581, 11.248], [-4.232, -0.946, 12.545], [-1.414, -0.956, 12.552], [-4.214, -7.08, 12.541], [-7.043, -7.086, 12.544], [-5.64, -5.965, 13.105], [-2.821, -5.943, 13.099], [-5.647, -12.095, 13.125], [-2.829, -12.064, 13.097], [-4.199, -2.857, 13.118], [-1.38, -2.88, 13.06], [-4.197, -8.993, 13.105], [-7.009, -9.003, 13.066], [-4.236, -4.823, 13.592], [-1.416, -4.832, 13.587], [-4.266, -10.984, 13.758], [-7.05, -10.947, 13.552], [-7.992, -3.245, 15.352], [-5.682, -2.163, 15.231], [-8.991, -1.101, 15.254], [-9.244, -6.681, 15.318], [-6.977, -5.566, 15.264], [-10.241, -4.414, 15.326], [-10.519, -9.98, 15.337], [-8.23, -8.82, 15.288], [-11.508, -7.765, 15.188], [-9.543, -12.238, 15.264], [-12.845, -11.142, 15.337], [-9.657, -2.739, 16.975], [-7.32, -1.621, 16.957], [-5.045, -0.534, 16.956], [-10.933, -6.105, 16.954], [-8.604, -4.981, 16.982], [-6.297, -3.856, 16.951], [-12.186, -9.413, 16.949], [-9.897, -8.32, 16.969], [-7.56, -7.196, 16.944], [-11.183, -11.674, 16.979], [-8.858, -10.544, 16.984], [-7.977, -3.309, 18.633], [-5.675, -2.195, 18.633], [-9.0, -1.081, 18.633], [-9.256, -6.65, 18.633], [-6.954, -5.536, 18.633], [-10.279, -4.423, 18.633], [-10.535, -9.992, 18.633], [-8.233, -8.878, 18.633], [-11.558, -7.764, 18.633], [-9.512, -12.22, 18.633], [-12.837, -11.106, 18.633], [-9.64, -2.752, 20.366], [-7.338, -1.638, 20.366], [-5.036, -0.524, 20.366], [-10.919, -6.093, 20.366], [-8.617, -4.98, 20.366], [-6.314, -3.866, 20.366], [-12.198, -9.435, 20.366], [-9.896, -8.321, 20.366], [-7.594, -7.207, 20.366], [-11.175, -11.663, 20.366], [-8.872, -10.549, 20.366]]}, "structure_relaxed_by_DFT": {"cell_angstrom": [[-5.627, 0.0, 0.0], [-2.814, -12.253, 0.0], [0.0, 0.0, 25.866]], "elements": ["O", "O", "O", "O", "Co", "Co", "Co", "Co", "Pd", "Pd", "Pd", "Pd", "O", "O", "O", "O", "O", "O", "O", "O", "Co", "Co", "Co", "Co", "Pd", "Pd", "Pd", "Pd", "O", "O", "O", "O", "O", "O", "O", "O", "Co", "Co", "Co", "Co", "Pd", "Pd", "Pd", "Pd", "O", "O", "O", "O", "O", "O", "O", "O", "Co", "Co", "Co", "Co", "Pd", "Pd", "Pd", "Pd", "O", "O", "O", "O", "Ni", "Ni", "Ni", "Ni", "Ni", "Ni", "Ni", "Ni", "Ni", "Ni", "Ni", "Ni", "Ni", "Ni", "Ni", "Ni", "Ni", "Ni", "Ni", "Ni", "Ni", "Ni", "Ni", "Ni", "Ni", "Ni", "Ni", "Ni", "Ni", "Ni", "Ni", "Ni", "Ni", "Ni", "Ni", "Ni", "Ni", "Ni", "Ni", "Ni", "Ni", "Ni", "Ni", "Ni"], "positions_angstrom": [[-5.628, -2.94, 5.5], [-2.814, -2.94, 5.5], [-5.628, -9.066, 5.5], [-2.814, -9.066, 5.5], [-4.221, -1.887, 6.032], [-1.407, -1.887, 6.032], [-4.221, -8.013, 6.032], [-7.035, -8.013, 6.032], [-5.628, -4.822, 6.061], [-2.814, -4.822, 6.061], [-5.628, -10.948, 6.061], [-2.814, -10.948, 6.061], [-5.628, -0.668, 6.496], [-2.814, -0.668, 6.496], [-5.628, -6.794, 6.496], [-2.814, -6.794, 6.496], [-4.221, -2.269, 7.834], [-1.407, -2.269, 7.834], [-4.221, -8.395, 7.834], [-7.034, -8.395, 7.834], [-5.628, -1.124, 8.335], [-2.814, -1.124, 8.335], [-5.628, -7.251, 8.335], [-2.814, -7.251, 8.335], [-4.221, -4.19, 8.358], [-1.407, -4.19, 8.358], [-4.221, -10.317, 8.358], [-7.035, -10.317, 8.358], [-4.221, -6.11, 8.875], [-1.407, -6.11, 8.875], [-4.221, -12.236, 8.875], [-7.034, -12.236, 8.875], [-5.623, -1.611, 10.17], [-2.812, -1.609, 10.171], [-5.624, -7.74, 10.169], [-2.81, -7.738, 10.168], [-4.216, -0.47, 10.702], [-1.404, -0.471, 10.706], [-4.216, -6.601, 10.7], [-7.03, -6.599, 10.699], [-5.616, -3.542, 10.692], [-2.813, -3.538, 10.691], [-5.619, -9.669, 10.692], [-2.813, -9.665, 10.694], [-5.621, -5.463, 11.223], [-2.811, -5.458, 11.215], [-5.62, -11.586, 11.231], [-2.816, -11.582, 11.227], [-4.215, -0.963, 12.53], [-1.399, -0.967, 12.532], [-4.206, -7.098, 12.526], [-7.032, -7.094, 12.522], [-5.625, -5.974, 13.081], [-2.804, -5.959, 13.072], [-5.627, -12.099, 13.099], [-2.802, -12.088, 13.082], [-4.196, -2.886, 13.074], [-1.372, -2.901, 13.009], [-4.188, -9.022, 13.064], [-7.007, -9.019, 13.019], [-4.222, -4.838, 13.565], [-1.404, -4.834, 13.56], [-4.246, -10.987, 13.71], [-7.028, -10.95, 13.531], [-8.013, -3.236, 15.307], [-5.685, -2.144, 15.209], [-9.015, -1.084, 15.259], [-9.271, -6.666, 15.311], [-6.982, -5.543, 15.27], [-10.26, -4.394, 15.312], [-10.561, -9.959, 15.31], [-8.26, -8.817, 15.267], [-11.539, -7.752, 15.191], [-9.555, -12.223, 15.274], [-12.851, -11.12, 15.338], [-9.663, -2.729, 16.963], [-7.334, -1.605, 16.935], [-5.064, -0.518, 16.96], [-10.95, -6.087, 16.955], [-8.611, -4.963, 16.963], [-6.333, -3.83, 16.936], [-12.227, -9.405, 16.944], [-9.912, -8.31, 16.957], [-7.596, -7.191, 16.929], [-11.194, -11.661, 16.964], [-8.89, -10.526, 16.969], [-7.996, -3.292, 18.658], [-5.693, -2.178, 18.658], [-9.019, -1.064, 18.658], [-9.274, -6.634, 18.658], [-6.972, -5.52, 18.658], [-10.298, -4.406, 18.658], [-10.553, -9.976, 18.658], [-8.251, -8.862, 18.658], [-11.577, -7.748, 18.658], [-9.53, -12.203, 18.658], [-12.856, -11.089, 18.658], [-9.658, -2.735, 20.392], [-7.356, -1.621, 20.392], [-5.054, -0.507, 20.392], [-10.937, -6.077, 20.392], [-8.635, -4.963, 20.392], [-6.333, -3.849, 20.392], [-12.216, -9.418, 20.392], [-9.914, -8.305, 20.392], [-7.612, -7.191, 20.392], [-11.193, -11.646, 20.392], [-8.891, -10.532, 20.392]]}, "notes_on_the_results": {"known_limit": "There is no Hubbard U, and no spin unless the metal is a magnet, so the oxide's metal ions at the cut face may be poorly described. "}, "run_times": ["search of a film's placings with PET-MAD (108 atoms): 99 s on 16 vCPUs (AMD EPYC).", "r²SCAN+rVV10 relaxation of a slab (108 atoms): 843 s on 60 vCPUs (AMD EPYC).", "r²SCAN+rVV10 relaxation of a slab, 4 runs (44 to 64 atoms): 46 to 317 s each on 16 vCPUs (AMD EPYC)."]}